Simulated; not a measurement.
{"formula": "LaMgAg2", "space_group": "R-3m", "property": "orbital make-up of the electronic states", "method": {"name": "r²SCAN, with Löwdin's projections of the states", "program": "our DFT code", "known_error": "In our tests on 61 crystals, our DFT code and VASP agreed within 0.05 eV on a centre and 1 point on a share nine times in ten, but another choice of orbitals often changes a share by 10 to 60% of itself, and typically moves a centre by 0.1 eV, or by 0.3 for an early metal's d and 0.7 for a metal's p."}, "notes": ["Our DFT code projects the states on free atoms' orbitals, made orthogonal by Löwdin's method, and our own script averages over energy, so counts and shares are approximate.", "A shell's centre is the mean energy of the middle 80% of its filled states, over all its element's atoms, and its marks are the means around their 10% and 90% points. Its count includes its share of the bonds, so a formally empty shell has one too.", "Energies are from the Fermi level, and states are counted down to −12 eV, or −17 for La 5d. A shell may have gaps between its marks, so its centre is a mean and needn't be a level. Weight in a distant band can pull a mark far out, and the centre too.", "Densities of states are of both spins, and are converged to about 5%, except beside narrow peaks and in dips. Those at the Fermi level are averaged over about 0.1 eV, so beside a steep edge they take in its tail.", "The rest of the states lies in shells that aren't named, such as most elements' outer s, or in no orbital, as between the atoms. Most metals' empty p shells aren't projected on, so their neighbours' counts and shares take in part of that weight.", "The d shell of La is wide enough to take in part of the neighbours' states, so its weight in the filled states and at the Fermi level can be too high.", "The f shell of La is empty in the free atom, so its count is mixed in from other states, and its weight in the filled states and at the Fermi level depends much on the projection."], "caution": "The crystal's structure or ground state is in some doubt; see the notes after the results.", "values": {"filled_shells": {"La 5d": {"electrons_per_atom": 2.6, "centre_eV": -1.79, "lower_mark_eV": -5.4, "upper_mark_eV": -0.2}, "La 4f": {"electrons_per_atom": 0.1, "centre_eV": -2.0, "lower_mark_eV": -5.4, "upper_mark_eV": -0.1}, "Ag 4d": {"electrons_per_atom": 9.8, "centre_eV": -5.17, "lower_mark_eV": -5.7, "upper_mark_eV": -4.6}}, "states_at_the_fermi_level_per_eV_per_atom": 0.81, "mean_states_per_eV_per_atom_in_ranges_from_the_fermi_level": {"−1.5 to 0 eV": 0.45, "−0.3 to 0 eV": 0.72, "0 to 0.3 eV": 0.68, "0 to 1.5 eV": 0.58}, "shares_at_the_fermi_level_percent": {"La 5d": 58, "La 4f": 4, "Ag 4d": 4, "the rest": 35}, "states_at_the_fermi_level_per_eV_per_atom_of_its_element": {"La 5d": 1.87, "La 4f": 0.13, "Ag 4d": 0.06}}, "structure": {"cell": {"a": 4.845, "c": 14.206}, "sites": [["La", "3a", 0, 0, 0], ["Mg", "3b", 0, 0, 0.5], ["Ag", "6c", 0, 0, 0.2177]], "relaxed_in": "r²SCAN", "starting_structure": "a calculated one from the Alexandria database"}, "ground_state": {"method": "r²SCAN", "program": "our DFT code", "energy_above_hull_meV_per_atom": 9, "magnetic_order": "none"}, "notes_on_the_results": {"notes": ["Within 1.5 eV of the Fermi level the density of states, per eV and atom and averaged over about 0.1 eV, is highest (0.84) at +0.05 eV. Within 1.5 eV of the Fermi level it is lowest (0.32) at −1.10 eV.", "The remaining notes are on the crystal's structure and ground state.", "Another structure of this formula, one built by analogy with a form of LaMgCu₂, in space group P6_3/mmc, lies 9 meV per atom below the crystal."]}, "run_times": {"this_property": ["Our DFT code, r²SCAN single point with density of states (4 atoms, 9×9×9 k-mesh, 16×16×16 k-mesh for the density of states): 35 s on 4 vCPUs (AMD EPYC)."]}}